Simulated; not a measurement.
{"formula": "LiCoUS3", "space_group": "P2_1/m", "property": "band gap", "method": {"name": "HSE06, without phonons or spin–orbit coupling", "program": "dft", "known_error": "We have no test on such magnets, and in our tests on four magnetic dioxides of actinides HSE06 missed the measured gap by 0.3 eV on average."}, "notes": ["Whether the gap is direct is judged in the zone of the magnetic cell, which is twice as large as the crystal's primitive cell and folds its bands.", "HSE06 can open a false gap in a magnetic chalcogenide, pnictide or intermetallic compound of V, Cr, Fe, Co or Ni that is really a metal, or make a real gap far too wide: in one of our tests three times the measured one.", "Spin–orbit coupling, which is left out, splits a partly filled f shell, and may change this gap markedly.", "The remaining notes are on the crystal's structure and ground state.", "A partly filled 5f shell has several states in r²SCAN, and a calculation can end in one that is up to 0.1 eV per atom above the lowest, with another gap and another ranking of the magnetic orders.", "The ground state's moments on uranium are the spins alone, without the orbital moments that spin–orbit coupling brings. The real moments on uranium, and their order, may be quite different, or they may vanish.", "r²SCAN puts the filled 5f levels of uranium too high and the empty ones too low, so the real gap may be much wider than r²SCAN's.", "r²SCAN can choose the wrong magnetic order, or give one to a crystal that really has none.", "r²SCAN puts the magnetic metals Cr, Fe and Co too low in energy beside many of their compounds, so this crystal's energy above the hull may be too high."], "values": {"band_gap_eV": 1.04, "gap_type": "indirect", "least_direct_gap_eV": 1.12, "band_gap_with_spin_orbit_eV": null}, "structure": {"cell": {"a": 7.656, "b": 3.732, "c": 8.135, "beta": 102.91}, "sites": [["Li", "2e", 0.1512, 0.25, 0.1515], ["Co", "2e", 0.5685, 0.25, 0.5723], ["U", "2e", 0.6894, 0.25, 0.2335], ["S", "2e", 0.0846, 0.25, 0.8375], ["S", "2e", 0.2673, 0.25, 0.4869], ["S", "2e", 0.5855, 0.25, 0.86]], "relaxed_in": "r²SCAN", "starting_structure": "a calculated one from the Alexandria database"}, "ground_state": {"method": "r²SCAN", "program": "dft", "energy_above_hull_meV_per_atom": 55, "band_gap_eV": 0.31, "band_gap_with_spin_orbit_eV": 0.32, "magnetic_order": "antiferromagnetic"}, "notes_on_the_results": {"notes": ["HSE06 with spin–orbit coupling isn't set up here for magnets. The change that the coupling makes in r²SCAN would leave a gap of 1.06 eV, but what it does to this partly filled shell there needn't hold in HSE06."]}, "run_times": {"this_property": ["HSE06 single point with band energies, 3 runs (24 atoms, 18 k-points, spin-polarised): from 9.3 min (bands at 1 k-point) to 18 min (bands at 6 k-points) on 16 vCPUs (Intel Xeon), summing to 44 min.", "PBEsol+U single point, 2 runs (24 atoms, 8 k-points, spin-polarised): 25 s to 2.8 min each on 4 vCPUs (Intel Xeon).", "PBEsol+U search for the lowest filling of the orbitals (24 atoms, 8 k-points, spin-polarised, light settings): 3.1 min on 4 vCPUs (Intel Xeon).", "Together these used 12 vCPU-hours."]}}